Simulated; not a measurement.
{"formula": "Tl2WCl6", "space_group": "I4/mmm", "property": "band gap and magnetic moments under pressure", "method": {"name": "r²SCAN+U+rVV10 (U = 3 eV on W), from cells of slightly less and more volume with the shape and atoms relaxed, at 0 K", "program": "dft", "known_error": "In our tests of r²SCAN on nine mostly stiff crystals without moments, the gap's dE/d ln V was on average 1.0 eV from the measured one and its dE/dP 7 meV per GPa, though a soft crystal's error per GPa can be many times that, and those tests say nothing of a magnet's slopes."}, "notes": ["The slopes leave out spin–orbit coupling, which can change them.", "The remaining notes are on the crystal's structure and ground state.", "The magnetic orders were compared without spin–orbit coupling, which is strong on W, and can change which is lowest.", "r²SCAN+U+rVV10 can choose the wrong magnetic order, or give one to a crystal that really has none.", "With a U, an order of the d orbitals can distort a crystal far more than it really does."], "caution": "Some of these results are doubtful; see the notes after them.", "values": {"gap_slope_with_pressure_meV_per_GPa": -72.6, "gap_slope_with_log_volume_eV": 1.76, "least_direct_gap_slope_with_log_volume_eV": 1.14, "log_moment_slope_with_log_volume": 0.05, "hydrostatic_bulk_modulus_GPa": 24.2}, "structure": {"cell": {"a": 6.8, "c": 10.164}, "sites": [["Tl", "4d", 0, 0.5, 0.25], ["W", "2a", 0, 0, 0], ["Cl", "4e", 0, 0, 0.239], ["Cl", "8h", 0.2467, 0.2467, 0]], "relaxed_in": "r²SCAN+U+rVV10 (U = 3 eV on W)", "starting_structure": "a calculated one from the Materials Project"}, "ground_state": {"method": "r²SCAN+U+rVV10", "program": "dft", "energy_above_hull_meV_per_atom": 0, "band_gap_eV": 1.35, "band_gap_with_spin_orbit_eV": 1.28, "magnetic_order": "antiferromagnetic"}, "notes_on_the_results": {"notes": ["With 2% less and more volume (steps of 0.02 in ln V), and the shape and atoms relaxed, in the same magnetic order, the pressure changes by +0.52 and −0.45 GPa, which is a bulk modulus of 24.2 GPa. Each 1% of volume changes a by 0.30% and c by 0.40%.", "The r²SCAN+U+rVV10 gap changes by −36 meV when squeezed and by +34 meV when stretched, so dE/d ln V is 1.76 eV and dE/dP is −72.6 meV per GPa.", "The least direct gap changes by −24 meV when squeezed and by +22 meV when stretched, so its dE/d ln V is 1.14 eV and its dE/dP is −47.0 meV per GPa.", "The integral of the spin density's size, which is 0.25 μB per atom, changes by −0.11% when squeezed and by +0.10% when stretched, so d ln m/d ln V is 0.05.", "Its elastic constants didn't settle whether the structure is mechanically stable, and these results are for it with its symmetry kept.", "The remaining notes are on the crystal's structure and ground state.", "The crystal's relaxation began in space group Fm-3m with 9 atoms in the primitive cell, and didn't keep that symmetry.", "The gap in r²SCAN+U+rVV10 may be too narrow, but a U on Mo or W can also open a gap in a crystal that is really a metal."]}, "run_times": {"this_property": ["r²SCAN+U+rVV10 relaxation in a fixed cell, 9 runs (18 atoms, 90 k-points, spin-polarised): from 21 s (1 step) to 67 s (5 steps) on 16 vCPUs (AMD EPYC), summing to 6.0 min.", "r²SCAN+U+rVV10 single point with band energies, 3 runs (18 atoms, 90 k-points, bands at 39 k-points, spin-polarised): 25 to 36 s each on 16 vCPUs (AMD EPYC), summing to 91 s.", "Together these used 2.0 vCPU-hours."]}}